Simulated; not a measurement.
{"formula": "Ba2AuZn6Al", "space_group": "C2/m", "property": "electric field gradients and quadrupole couplings", "method": {"name": "r²SCAN", "program": "dft", "known_error": "These runs use's own PAW data, which differ from the ground state's."}, "notes": ["The gradients are for atoms at rest. Vzz is the tensor's principal value of largest size. A coupling is the size of eQVzz/h, for the isotope's tabulated quadrupole moment Q (Stone, IAEA, INDC(NDS)-0833, 2021). A site's number counts its element's sites in the structure's order.", "Spin–orbit coupling is left out, which can move the gradients at and beside Au. In our tests it moved some heavy elements' by next to nothing, and Bi's in Bi₂Se₃ by over half."], "caution": "Some of these results are doubtful; see the notes after them.", "values": {"sites": {"Ba": {"Vzz_1e21_V_per_m2": -5.39, "asymmetry": 0.32, "isotope": "137Ba", "quadrupole_coupling_size_MHz": 30.8, "highest_NQR_line_MHz": 15.6}, "Au": {"Vzz_1e21_V_per_m2": 11.8, "asymmetry": 0.81, "Vzz_axis": "at 66° to its shortest bond (to Zn)", "isotope": "197Au", "quadrupole_coupling_size_MHz": 156, "highest_NQR_line_MHz": 86.3}, "Zn1": {"Vzz_1e21_V_per_m2": -5.14, "asymmetry": 0.11, "isotope": "67Zn", "quadrupole_coupling_size_MHz": 15.2, "highest_NQR_line_MHz": 4.54}, "Zn2": {"Vzz_1e21_V_per_m2": -6.94, "asymmetry": 0.9, "isotope": "67Zn", "quadrupole_coupling_size_MHz": 20.5, "highest_NQR_line_MHz": 5.51}, "Al": {"Vzz_1e21_V_per_m2": 0.74, "asymmetry": 0.01, "isotope": "27Al", "quadrupole_coupling_size_MHz": 2.63, "highest_NQR_line_MHz": 0.788}}}, "structure": {"cell": {"a": 12.345, "b": 6.152, "c": 7.725, "beta": 128.5}, "sites": [["Ba", "4i", 0.2361, 0, 0.6398], ["Au", "2a", 0, 0, 0], ["Zn", "4i", 0.249, 0, 0.1366], ["Zn", "8j", 0.0677, 0.271, 0.8341], ["Al", "2d", 0, 0.5, 0.5]], "relaxed_in": "r²SCAN", "starting_structure": "a calculated one from the Alexandria database"}, "ground_state": {"method": "r²SCAN", "program": "dft", "energy_above_hull_meV_per_atom": 103, "magnetic_order": "none"}, "notes_on_the_results": {"notes": ["By Löwdin's projections in the DFT code, Au's d orbitals hold 9.72 electrons, and dxy + dx²−y² − (dxz + dyz)/2 − dz² is −0.03, with z along the axis of Vzz. These counts move charge from anions to cations, so they compare only between sites with like neighbours, and to about 0.03 electron. A positive imbalance makes Vzz more positive, but uneven p orbitals, which aren't counted, often outweigh it.", "The gradient at Au is less sure than the known error says. Those of linear gold(I) were 11 to 38% too small, and those of square-planar gold(III) up to 1.9 mm/s off, most of all where the measured one is near zero.", "At Ba, Zn1, Zn2 and Al, a coarser mesh of k-points may change the gradient by up to a quarter, or by 0.04 × 10²¹ V/m² where it is small.", "Where the asymmetry is near 1, Vzz's sign and axis say little."]}, "run_times": {"this_property": ["r²SCAN single point with electric field gradients (10 atoms, 1,764 k-points): 2.1 min on 16 vCPUs (Intel Xeon).", "r²SCAN single point with electric field gradients on a coarser k-mesh as a check (10 atoms, 972 k-points): 94 s on 4 vCPUs (Intel Xeon).", "r²SCAN single point (10 atoms, 384 k-points): 20 s on 16 vCPUs (Intel Xeon).", "Together these used 45 vCPU-minutes."]}}